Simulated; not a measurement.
{"formula": "AgHg2AlTe4", "space_group": "I-42m", "property": "point defect", "of": {"defect": "interstitial H"}, "method": {"name": "HSE06 supercell at one k-point, with the atoms held where r²SCAN+rVV10 left them after a search in PBEsol, and corrected for its size", "program": "VASP 6.6.1, with our DFT code for the band gap and the permittivities, and pydefect 0.10.1 for the correction", "known_error": "Hydrogen's levels were 0.09 eV from measured ones on average in eight semiconductors."}, "notes": ["Charges from +1 to −1 were calculated, in a supercell of 48 atoms whose images lie 11.9 Å apart. There, at one mean-value k-point, away from Γ, VASP relaxed ten defect structures with PBEsol, and then, with r²SCAN+rVV10, the best at each charge that the defect held. A relaxation stops, often at its first step in the second functional, once it is predicted to gain under 4 meV more in the first or 8 meV in the second, and that gain is counted. One that runs out of steps may have up to 50 meV left. The size correction (after Kumagai and Oba) uses a static permittivity of 14.5 to 18.3 by axis.", "Only its likeliest places were calculated, so a lower one may have been missed. Only the nearest neighbours are listed, so longer bonds may be left out.", "The remaining notes are on the crystal's structure and ground state.", "The ground state's two gaps alone don't show whether spin–orbit coupling has inverted the bands.", "r²SCAN+rVV10 puts Cu's and Ag's filled d levels too high, so such a compound's gap is typically 0.6 to 1.1 eV too narrow, and can close.", "With spin–orbit coupling a gap in r²SCAN+rVV10 is usually too narrow, unless the bands are inverted, so it needn't be nearer the real one than the gap without."], "caution": "Some of these results are doubtful; see the notes after them.", "values": {"host_band_gap_eV": 0.97, "stable_charges": [1, -1], "further_charges_may_be_stable": true, "transition_levels": [{"charges": "+1/-1", "above_valence_band_eV": 0.92, "below_conduction_band_eV": 0.05}]}, "structure": {"cell": {"a": 6.433, "c": 12.531}, "sites": [["Ag", "2a", 0, 0, 0], ["Hg", "4d", 0, 0.5, 0.25], ["Al", "2b", 0, 0, 0.5], ["Te", "8i", 0.2401, 0.2401, 0.3834]], "relaxed_in": "r²SCAN+rVV10", "starting_structure": "a calculated one from the Alexandria database"}, "ground_state": {"method": "r²SCAN+rVV10", "program": "our DFT code", "energy_above_hull_meV_per_atom": 2, "magnetic_order": "none"}, "notes_on_the_results": {"notes": ["VASP then ran HSE06 on two of the defect's structures and on the perfect cell, with the atoms held. Those are the states that were stable in r²SCAN or might become so, and the hybrid hasn't tested any other charge. The valence-band top is the perfect cell's highest level, moved by r²SCAN's step from its k-point to the true top, and the gap of 1.0 eV is HSE06's by our DFT code. These values leave out spin–orbit coupling, which narrows the ground state's gap by 0.21 eV.", "As the Fermi level rises through the gap, the defect's charge goes from +1 to −1. (+1/−1) lies 0.92 eV above the valence-band top and 0.05 eV below the conduction-band bottom. It takes more than one electron at once, but there the charge 0 lies 0.04 eV higher by a hydrogen-like estimate, so near that a negative U isn't shown.", "Counting from the valence-band top, the study from r²SCAN+rVV10's energies, in the same gap, has (+1/−1) at 0.79 eV.", "At a charge of +1, it has 1 Te at 1.73 Å and 1 Ag at 1.97 Å. At a charge of −1, it has 1 Al at 1.56 Å, and one Al atom has moved 1.1 Å towards it.", "The level (+1/−1) lies so near the conduction-band bottom that the charge −1 may not be stable."]}, "run_times": {"this_property": ["Our DFT code, r²SCAN single point, 2 runs (8 atoms): 5 s (32 k-points) and 15 s (147 k-points) on 4 vCPUs (AMD EPYC).", "Our DFT code, r²SCAN single point with band energies, 3 runs (8 atoms): from 11 s (75 k-points, bands at 4 k-points) to 24 s (5×5×5 k-mesh, bands at 61 k-points) on 4 vCPUs (AMD EPYC), summing to 50 s.", "Our DFT code, HSE06 single point with band energies (8 atoms, 75 k-points, bands at 2 k-points): 68 s on 16 vCPUs (AMD EPYC).", "Our DFT code, HSE06 single point (8 atoms, 75 k-points): 53 s on 16 vCPUs (AMD EPYC).", "Our DFT code, r²SCAN DFPT Γ-point phonons, permittivity and Born charges with their ground state (8 atoms, 147 k-points, further k-points of its own for the field's response): 84 s on 16 vCPUs (AMD EPYC).", "pydefect, finite-size charge corrections, 13 runs: 2 to 3 s each on 4 vCPUs (AMD EPYC), summing to 29 s.", "Its runs, timed or not, include those on the perfect crystal, and the semilocal search for the defect's structures."]}}